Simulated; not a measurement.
{"formula": "NdMg2Cu9", "space_group": "P6_3/mmc", "property": "orbital make-up of the electronic states", "method": {"name": "r²SCAN, with Löwdin's projections of the states", "program": "our DFT code", "known_error": "In our tests on 61 crystals, our DFT code and VASP agreed within 0.05 eV on a centre and 1 point on a share nine times in ten, but another choice of orbitals often changes a share by 10 to 60% of itself, and typically moves a centre by 0.1 eV, or by 0.3 for an early metal's d and 0.7 for a metal's p."}, "notes": ["Our DFT code projects the states on free atoms' orbitals, made orthogonal by Löwdin's method, and our own script averages over energy, so counts and shares are approximate.", "A shell's centre is the mean energy of the middle 80% of its filled states, over all its element's atoms, and its marks are the means around their 10% and 90% points. Its count includes its share of the bonds, so a formally empty shell has one too.", "Energies are from the Fermi level, and states are counted down to −12 eV, or −17 for Nd 5d. A shell may have gaps between its marks, so its centre is a mean and needn't be a level. Weight in a distant band can pull a mark far out, and the centre too.", "Densities of states are of both spins, and are converged to about 5%, except beside narrow peaks and in dips. Those at the Fermi level are averaged over about 0.1 eV, so beside a steep edge they take in its tail.", "The d shell of Nd is wide enough to take in part of the neighbours' states, so its weight in the filled states and at the Fermi level can be too high.", "The remaining notes are on the crystal's structure and ground state.", "Nd is calculated as trivalent, with its 4f electrons held in the core, so their moment and levels are left out. Its PAW file is pslibrary's, regenerated with an added f projector that was set by agreement with VASP."], "caution": "Some of these results are doubtful; see the notes after them.", "structure": {"cell": {"a": 5.007, "c": 16.052}, "sites": [["Nd", "2c", "1/3", "2/3", 0.25], ["Mg", "4f", "1/3", "2/3", 0.0311], ["Cu", "2a", 0, 0, 0], ["Cu", "2b", 0, 0, 0.25], ["Cu", "2d", "1/3", "2/3", 0.75], ["Cu", "12k", 0.1678, 0.3356, 0.6226]], "relaxed_in": "r²SCAN", "starting_structure": "a calculated one from the Materials Project"}, "values": {"filled_shells": {"Nd 5d": {"electrons_per_atom": 2.7, "centre_eV": -2.81, "lower_mark_eV": -5.5, "upper_mark_eV": -0.3}, "Cu 3d": {"electrons_per_atom": 9.8, "centre_eV": -3.17, "lower_mark_eV": -4.4, "upper_mark_eV": -2.1}}, "states_at_the_fermi_level_per_eV_per_atom": 0.37, "mean_states_per_eV_per_atom_in_ranges_from_the_fermi_level": {"−1.5 to 0 eV": 0.37, "−0.3 to 0 eV": 0.44, "0 to 0.3 eV": 0.39, "0 to 1.5 eV": 0.36}, "shares_at_the_fermi_level_percent": {"Nd 5d": 21, "Cu 3d": 20, "the rest": 58}, "states_at_the_fermi_level_per_eV_per_atom_of_its_element": {"Nd 5d": 0.94, "Cu 3d": 0.099}}, "ground_state": {"method": "r²SCAN", "program": "our DFT code", "energy_above_hull_meV_per_atom": 0, "magnetic_order_without_4f_moments": "none"}, "notes_on_the_results": {"notes": ["Within 1.5 eV of the Fermi level the density of states, per eV and atom and averaged over about 0.1 eV, is highest (0.48) at −0.15 eV. Within 1.5 eV of the Fermi level it is lowest (0.19) at the upper end of that range.", "The rest of the states lies in shells that aren't named, such as most elements' outer s, or in no orbital, as between the atoms. At the Fermi level it is so large that the named shells are a poor description. Most metals' empty p shells aren't projected on, so their neighbours' counts and shares take in part of that weight."]}, "run_times": {"this_property": ["Our DFT code, r²SCAN single point with density of states (24 atoms, 192 k-points, 900-point k-mesh for the density of states): 53 s on 16 vCPUs (AMD EPYC)."]}}